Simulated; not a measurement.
{"formula": "RbAgTe", "space_group": "P6_3/mmc", "property": "lattice thermal conductivity", "of": {"temperature_K": 300}, "method": {"name": "the phonons' Boltzmann equation with three-phonon, four-phonon and isotope scattering, and wave-like tunnelling between branches, on forces from r²SCAN+rVV10", "program": "The DFT code, phono3py 4.13 and FourPhonon 1.3, with our own scripts for the force constants", "known_error": "In our test of r²SCAN near 300 K on 44 crystals that are bonded in three dimensions, it lay typically 13% above single crystals' measured values and 50% above polycrystals', and one in ten was off by a factor of 2."}, "notes": ["The crystal is taken as perfectly ordered, and any mixing of its elements on one kind of site, as in a solid solution, would usually lower the conductivity, and greatly if their masses differ widely.", "The conductivity is a mean over directions, for the perfect lattice as it is at 0 K, whether or not that survives to this temperature.", "The force constants were fitted to the forces in 92 randomly displaced supercells, with Born charges found by perturbation theory with r²SCAN.", "The strongest bonds set the cubic forces' share, which says little of a loosely held atom.", "The carriers' medians are weighted by the heat that each mode carries, and that of the free path needn't be the product of the other two. These medians follow whichever modes still carry the heat, so more scattering can raise them.", "The carriers' speed along a direction is only its part that way, and the figures that name no direction are of the mean.", "Branches are counted from the lowest at each wavevector.", "The phonons' mesh has 2,023 wavevectors, and a listed mode's share of the heat is that of all its equivalent wavevectors together. The modes nearest Γ also stand for the longer waves that the mesh misses, so their shares, and those of the lowest frequencies, depend on the mesh. The four-phonon rates are sampled at random, so the lifetime and share of a mode that is scattered mostly that way can be far off.", "Tunnelling between branches is in the conductivity, and is left out of the shares of the heat and of the medians.", "Wavevectors q are in the reciprocal axes of the conventional cell.", "The values leave out spin–orbit coupling.", "The remaining notes are on the crystal's structure and ground state.", "r²SCAN+rVV10 puts Cu's and Ag's filled d levels too high, so such a compound's gap is typically 0.6 to 1.1 eV too narrow, and can close.", "With spin–orbit coupling a gap in r²SCAN+rVV10 is usually too narrow, so it needn't be nearer the real one than the gap without."], "caution": "Some of these results are doubtful; see the notes after them.", "values": {"conductivity_W_per_m_K": 1.5, "conductivity_by_axis_W_per_m_K": {"a": 1.8, "b": 1.8, "c": 0.85}, "isotopically_pure_conductivity_W_per_m_K": 1.5, "conductivity_in_100_nm_grains_W_per_m_K": 1.0, "conductivity_by_axis_within_one_100_nm_grain_W_per_m_K": {"a": 1.3, "b": 1.3, "c": 0.6}, "frequency_below_which_heat_is_carried_in_100_nm_grains_cm-1": {"50%": 40, "90%": 73}, "percent_of_heat_by_the_lowest_three_branches_in_100_nm_grains": 52, "lattice_thermal_diffusivity_mm2_per_s": 1.2, "isochoric_heat_capacity_MJ_per_m3_K": 1.22, "heat_carriers": {"median_free_path_nm": 23, "median_speed_km_per_s": 1.7, "median_lifetime_ps": 12, "percent_of_heat_capacity_that_carries_half_the_heat": 1.1}, "heat_carriers_along_the_best_direction": {"median_speed_km_per_s": 1.5, "median_lifetime_ps": 12, "percent_of_heat_capacity_that_carries_half_the_heat": 0.63}, "heat_carriers_along_the_worst_direction": {"median_speed_km_per_s": 1.1, "median_lifetime_ps": 12, "percent_of_heat_capacity_that_carries_half_the_heat": 0.65}, "frequency_below_which_heat_is_carried_cm-1": {"50%": 34, "90%": 68}, "percent_of_heat_by_frequency_cm-1": {"0 to 10": 5, "10 to 20": 21, "20 to 30": 14, "30 to 40": 20, "40 to 50": 15, "50 to 60": 10, "60 to 70": 5, "70 to 80": 4, "over 80": 5}, "percent_of_heat_by_branch": {"1": 14, "2": 18, "3": 29, "4": 4, "5": 17, "6": 6, "7 to 18": 12}, "modes_that_carry_the_most_heat": [{"branch": 3, "at": "q = (1/17, 0, 0)", "equivalent_wavevectors": 6, "frequency_cm-1": 17, "speed_km_per_s": 3.6, "lifetime_ps": 89, "percent_of_heat": 8.9}, {"branch": 2, "at": "q = (1/17, 0, 0)", "equivalent_wavevectors": 6, "frequency_cm-1": 9, "speed_km_per_s": 1.8, "lifetime_ps": 140, "percent_of_heat": 3.5}, {"branch": 1, "at": "q = (1/17, 0, 1/7)", "equivalent_wavevectors": 12, "frequency_cm-1": 11, "speed_km_per_s": 1.6, "lifetime_ps": 83, "percent_of_heat": 2.9}, {"branch": 3, "at": "q = (1/17, 0, 1/7)", "equivalent_wavevectors": 12, "frequency_cm-1": 20, "speed_km_per_s": 3.2, "lifetime_ps": 19, "percent_of_heat": 2.8}, {"branch": 3, "at": "q = (0, 0, 1/7)", "equivalent_wavevectors": 2, "frequency_cm-1": 11, "speed_km_per_s": 2.2, "lifetime_ps": 180, "percent_of_heat": 2.6}, {"branch": 3, "at": "q = (1/17, 1/17, 1/7)", "equivalent_wavevectors": 12, "frequency_cm-1": 31, "speed_km_per_s": 3.2, "lifetime_ps": 20, "percent_of_heat": 2.3}, {"branch": 5, "at": "q = (2/17, 1/17, 2/7)", "equivalent_wavevectors": 24, "frequency_cm-1": 48, "speed_km_per_s": 2.9, "lifetime_ps": 13, "percent_of_heat": 2.1}, {"branch": 3, "at": "q = (1/17, 1/17, 0)", "equivalent_wavevectors": 6, "frequency_cm-1": 29, "speed_km_per_s": 3.4, "lifetime_ps": 29, "percent_of_heat": 2.0}], "heat_capacity_weighted_anharmonic_linewidth_percent_of_frequency": 3.4, "cubic_forces_at_classical_thermal_displacements_percent_of_harmonic": 28, "four_phonon_percent_of_heat_carrying_phonons_scattering": 18, "tunnelling_percent_of_conductivity": 4}, "structure": {"cell": {"a": 4.796, "c": 10.058}, "sites": [["Rb", "2a", 0, 0, 0], ["Ag", "2c", "1/3", "2/3", 0.25], ["Te", "2d", "1/3", "2/3", 0.75]], "relaxed_in": "r²SCAN+rVV10", "starting_structure": "a calculated one from the Open Quantum Materials Database"}, "ground_state": {"method": "r²SCAN+rVV10", "program": "dft", "energy_above_hull_meV_per_atom": 0, "magnetic_order": "none"}, "notes_on_the_results": {"notes": ["The conductivity would be 24% higher without four-phonon scattering, and 1% lower in the relaxation-time approximation.", "Our own correction for the longest sound waves, which phono3py's mesh samples poorly, gives 10% of the conductivity.", "The grains' walls are taken to scatter every phonon. The conductivity in grains includes 0.06 W/(m K) of tunnelling, which was calculated again with the walls' scattering added to the modes' widths. The values by axis within one grain include tunnelling.", "Tunnelling isn't calculated again for the mean values without four-phonon scattering and with one isotope of each element, but is held at 0.06 W/(m K).", "By the fitted force constants, the lowest optical mode at Γ is 40 cm⁻¹, moving the atoms mostly perpendicular to c, with 51% of its kinetic energy on Ag and 49% on Te; and the lowest mode of the waves that double the cell, at A, is 26 cm⁻¹, moving the atoms mostly perpendicular to c, with 42% of its kinetic energy on Te, 38% on Ag and 20% on Rb. Under 40 cm⁻¹ the fit can be off by tens of cm⁻¹, and can hide a weak instability. A mode can be low because its atoms are heavy, so these shares needn't show which atom is held most loosely.", "A separate calculation of its harmonic spectrum, by frozen waves, found no imaginary mode at its own wavevectors."]}, "run_times": {"this_property": ["Drawing of randomly displaced supercells: 1 s on 4 vCPUs (AMD EPYC).", "r²SCAN+rVV10 single point, 52 runs: from 8 s (30 atoms, 8 k-points) to 45 s (30 atoms, 30 k-points) on 16 vCPUs, summing to 14 min.", "r²SCAN+rVV10 single point, 44 runs: from 18 s (18 atoms, 2×2×2 k-mesh) to 48 s (18 atoms, 16 k-points) on 4 vCPUs (Intel Xeon), summing to 27 min.", "r²SCAN DFPT permittivity and Born charges with their ground state (6 atoms, 147 k-points, 324-point k-mesh for the density and further k-points of its own for the field's response): 4.7 min on 4 vCPUs (Intel Xeon).", "phono3py and FourPhonon, phonon Boltzmann transport with three-phonon scattering and randomly sampled four-phonon processes, after a fit of force constants to given forces (6 atoms, 2,023 three-phonon q-points): 2.1 min on 16 vCPUs (Intel Xeon).", "Together these used 6.3 vCPU-hours."]}}